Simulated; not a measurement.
{"formula": "Pb3BiV3O12", "space_group": "Cc", "property": "an insulator's gap by GW with its levels iterated, and r²SCAN's screening held", "method": {"name": "evGW₀, starting from the crystal as relaxed in r²SCAN", "program": "VASP 6.6.1; our DFT code", "as_run": ["evGW₀, by VASP on top of our DFT code's G₀W₀, on the structure that r²SCAN relaxed in our DFT code, without spin–orbit coupling or phonons. The levels in G are iterated, while the orbitals and the screening stay r²SCAN's."], "by_quantity": ["band gap, least direct gap: evGW₀"], "in_general": "The quasiparticle levels are put back into the Green's function until they reproduce themselves, while the orbitals and the screening stay r²SCAN's. That suits s and p semiconductors, and fails where r²SCAN's bands are poor. Spin–orbit coupling and phonons are left out. On nine simple solids it missed measured gaps, with phonons' effect removed, by 0.1 eV on average and 0.4 at worst. Those tests extrapolated the basis, where this calculation takes our DFT code's correction for it, and their errors needn't hold where compact d or f levels form a band edge. Our DFT code calculates the first step and VASP the further cycles. Our own scripts extrapolate the first step in k-points, apply our DFT code's correction for the incomplete basis, add the cycles' change, and interpolate onto denser bands.", "caveats": ["The real crystal is cubic, with Pb and Bi mixed on one site. This is an ordered model of it."]}, "notes": ["evGW₀, by VASP on top of our DFT code's G₀W₀, on the structure that r²SCAN relaxed in our DFT code, without spin–orbit coupling or phonons. The levels in G are iterated, while the orbitals and the screening stay r²SCAN's."], "caution": "Some of these results are doubtful; see the notes after them.", "structure": {"cell": {"a": 10.793, "b": 15.259, "c": 9.339, "beta": 125.29}, "sites": [["Pb", "4a", 0, -0.0011, 0], ["Pb", "4a", 0.0828, 0.4217, 0.3463], ["Pb", "4a", 0.0958, 0.2506, 0.6848], ["Bi", "4a", 0.3375, 0.1646, 0.3456], ["V", "4a", 0.2526, 0.3719, 0.0987], ["V", "4a", 0.3135, 0.0628, 0.9693], ["V", "4a", 0.4429, 0.3104, 0.7148], ["O", "4a", 0.0514, 0.1165, 0.1912], ["O", "4a", 0.068, 0.3469, 0.9228], ["O", "4a", 0.1491, 0.0799, 0.7709], ["O", "4a", 0.2529, 0.3288, 0.5703], ["O", "4a", 0.2594, 0.4041, 0.2769], ["O", "4a", 0.2826, 0.0776, 0.1304], ["O", "4a", 0.3141, 0.4564, 0.037], ["O", "4a", 0.3626, 0.2798, 0.1536], ["O", "4a", 0.3806, 0.0427, 0.4876], ["O", "4a", 0.4449, 0.1335, 0.9941], ["O", "4a", 0.4794, 0.2067, 0.6742], ["O", "4a", 0.4879, 0.3211, 0.9214]], "relaxed_in": "r²SCAN", "starting_structure": "a calculated one from the Materials Project"}, "values": {"band_gap_by_evGW₀_in_eV": 4.59, "least_direct_gap_by_evGW₀_in_eV": 4.7}, "notes_on_the_results": {"notes": ["Band gap by evGW₀: 4.59 eV, indirect, from the zone-boundary point k = (1, 0, −0.5) to the zone-boundary point k = (0, 0, 0.5). The least direct gap is 4.70 eV, at a point near k = (0.03, 1, −0.43). Here k is in the reciprocal axes of the conventional cell.", "Between the two edge states r²SCAN gives a gap of 2.88 eV, one step of GW from it gives 4.15 and evGW₀ gives 4.59.", "One step keeps only the share Z of the correction, 0.77 at the top and 0.73 at the bottom.", "Convergence: the first step is our DFT code's, extrapolated in its k-mesh, and with that program's own correction for its incomplete basis, which VASP's cycles lack. What the cycles add to it is VASP's, on 2 k-points with the screening cut off at 100 eV. The numerical error is about ±0.28 eV, its largest part from the first step. That error's share from the basis isn't measured for this crystal, but is taken as 40% of G₀W₀'s correction for it, and at least 0.25 eV, with more for the cycles.", "The compact d levels of V converge very slowly with the basis in GW, so where they form a band edge, the gap rests on our DFT code's correction for that basis, and may be off by a few tenths of an eV. But its accuracy isn't established for V, where the error may be larger. Spin–orbit coupling narrows r²SCAN's gap by 0.24 eV, which isn't included."], "on_the_method": {"caveats": ["The compact d levels of V converge very slowly with the basis in GW, so where they form a band edge, the gap rests on our DFT code's correction for that basis, and may be off by a few tenths of an eV. But its accuracy isn't established for V, where the error may be larger.", "The numerical error is about ±0.28 eV, its largest part from the first step. That error's share from the basis isn't measured for this crystal, but is taken as 40% of G₀W₀'s correction for it, and at least 0.25 eV, with more for the cycles."], "uncertainty_of_the_calculation": {"band gap": "0.28 eV"}}}, "run_times": {"this_calculation": ["Our DFT code, G₀W₀@r²SCAN quasiparticle energies with their ground state (38 atoms, 4 k-points, 1,593 bands, 100 eV screening cutoff): 60 s on 16 vCPUs (AMD EPYC).", "Our DFT code, G₀W₀@r²SCAN quasiparticle energies with their ground state (38 atoms, 2×2×2 k-mesh, 1,593 bands, 100 eV screening cutoff): 44 s on 60 vCPUs (AMD EPYC).", "Our DFT code, G₀W₀@r²SCAN quasiparticle energies without the basis correction, with their ground state (38 atoms, 2×2×2 k-mesh, 1,593 bands, 100 eV screening cutoff): 2.3 min on 16 vCPUs (Intel Xeon).", "Our DFT code, G₀W₀@r²SCAN quasiparticle energies with the basis correction, with their ground state (38 atoms, 2×2×2 k-mesh, 1,007 bands, 101 eV screening cutoff): 2.3 min on 16 vCPUs (Intel Xeon).", "Our DFT code, r²SCAN single point with band energies, 2 runs (38 atoms, 3×3×3 k-mesh): 19 s (bands at 1 k-point) and 19 s (bands at 2 k-points) on 16 vCPUs (AMD EPYC).", "Our DFT code, r²SCAN+SOC single point with band energies (38 atoms, 3×3×3 k-mesh, with a search for the band edges over many further k-points): 91 s on 16 vCPUs (AMD EPYC)."]}}